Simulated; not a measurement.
{"formula": "K2B4O5(OH)4·H2O", "space_group": "P-1", "property": "effective masses", "method": {"name": "r²SCAN without spin–orbit coupling or phonons, as the bare bands' conductivity masses, averaged over each edge's carriers at 300 K", "program": "The DFT code and BoltzTraP2 26.3.1", "known_error": "We have no test on bands as narrow as its holes', whose masses depend strongly on the functional, and whose real carriers often hop as small polarons, while in our tests the electrons' masses of 12 semiconductors were 8% off HSE06's."}, "notes": ["A carrier's mass is the harmonic mean over directions.", "The distance to the next band is the least at one k-point, among the states within 0.1 eV of the edge.", "A density-of-states mass gives the effective density of states at 300 K, and can lie under the conductivity mass where a band isn't parabolic.", "Values are capped at 50 mₑ. A heavier mass is only rough, and the interpolation's noise can make it far too light.", "Coordinates of k are in the reciprocal axes of the conventional cell.", "The remaining notes are on the crystal's structure and ground state.", "The gap in r²SCAN is typically 20 to 30% too narrow, by our tests."], "structure": {"cell": {"a": 7.136, "b": 7.817, "c": 8.953, "alpha": 68.42, "beta": 87.21, "gamma": 74.49}, "sites": [["K", "2i", 0.0917, 0.121, 0.2008], ["K", "2i", 0.2057, 0.5947, 0.1981], ["H", "2i", 0.0989, 0.7661, 0.505], ["H", "2i", 0.3508, 0.6598, 0.834], ["H", "2i", 0.3675, 0.9197, 0.0624], ["H", "2i", 0.3663, 0.6428, 0.5208], ["H", "2i", 0.5071, 0.8918, 0.7605], ["H", "2i", 0.4412, 0.2218, 0.3579], ["B", "2i", 0.1529, 0.2332, 0.5693], ["B", "2i", 0.2617, 0.1153, 0.8528], ["B", "2i", 0.292, 0.4334, 0.8255], ["B", "2i", 0.4625, 0.2655, 0.6496], ["O", "2i", 0.0202, 0.2624, 0.4483], ["O", "2i", 0.1171, 0.1437, 0.7257], ["O", "2i", 0.2049, 0.2902, 0.8969], ["O", "2i", 0.256, 0.9469, 0.9896], ["O", "2i", 0.2591, 0.5818, 0.8807], ["O", "2i", 0.3137, 0.2974, 0.523], ["O", "2i", 0.3474, 0.7519, 0.4182], ["O", "2i", 0.4125, 0.4344, 0.7008], ["O", "2i", 0.4577, 0.0978, 0.7891], ["O", "2i", 0.4551, 0.2372, 0.2453]], "relaxed_in": "r²SCAN", "starting_structure": "a measured one from the Crystallography Open Database"}, "values": {"electron_mass_mₑ": 0.62, "electron_masses_by_direction_mₑ": {"at 22° from [1−10]": 0.56, "at 23° from a": 0.62, "at 19° from the normal to the ab plane": 0.69}, "electron_density_of_states_mass_mₑ": 0.61, "effective_density_of_conduction_states_at_300_K_per_cm3": 1.2e+19, "conduction_bottom_at": "Γ", "distance_to_the_next_conduction_band_eV": 1.7, "hole_mass_mₑ": 37, "hole_masses_by_direction_mₑ": {"at 7° from [011]": 24, "at 20° from a": 36, "at 23° from [01−1]": "over 50"}, "hole_density_of_states_mass_mₑ": 16, "effective_density_of_valence_states_at_300_K_per_cm3": 1.6e+21, "valence_top_at": "zone-boundary point k = (0.5, 0, 0)", "distance_to_the_next_valence_band_eV": 0.0}, "ground_state": {"method": "r²SCAN", "program": "dft", "energy_above_hull_meV_per_atom": 0, "magnetic_order": "none"}, "notes_on_the_results": {"notes": ["Holes, whose edge lies at the zone-boundary point k = (0.5, 0, 0): 24.3 mₑ at 7° from [011], 36.4 at 20° from a and 78 at 23° from [01−1], with a harmonic mean of 36.8. Their density-of-states mass, with all bands and valleys, is 15.7 mₑ. At the edge's own wavevector, the next band lies 0.07 eV lower. Among the states within 0.1 eV of the edge, that vertical distance falls to zero."]}, "run_times": {"this_property": ["r²SCAN single point with band energies, 5 runs (44 atoms, 24 k-points): from 15 s (bands at 61 k-points) to 45 s (bands at 320 k-points) on 16 vCPUs (AMD EPYC), summing to 2.3 min.", "BoltzTraP2, band interpolation and Boltzmann transport (44 atoms, 8 bands, 523 irreducible k-points): 6 s on 4 vCPUs (AMD EPYC).", "Together these used 37 vCPU-minutes."]}}